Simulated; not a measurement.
{"formula": "Zr3Pd2Zn", "space_group": "P4mm", "property": "orbital make-up of the electronic states", "method": {"name": "r²SCAN, with Löwdin's projections of the states", "program": "our DFT code", "known_error": "In our tests on 61 crystals, our DFT code and VASP agreed within 0.05 eV on a centre and 1 point on a share nine times in ten, but another choice of orbitals often changes a share by 10 to 60% of itself, and typically moves a centre by 0.1 eV, or by 0.3 for an early metal's d and 0.7 for a metal's p."}, "notes": ["Our DFT code projects the states on free atoms' orbitals, made orthogonal by Löwdin's method, and our own script averages over energy, so counts and shares are approximate.", "A shell's centre is the mean energy of the middle 80% of its filled states, over all its element's atoms, and its marks are the means around their 10% and 90% points. Its count includes its share of the bonds, so a formally empty shell has one too.", "In our tests against measurement (in arXiv:1505.05245 and arXiv:2007.11150), r²SCAN put the d states of Zn and Cd 1.6 to 3.2 eV too high.", "Energies are from the Fermi level, and states are counted down to −12 eV, or −17 for Zr 4d and Zn 3d. A shell may have gaps between its marks, so its centre is a mean and needn't be a level. Weight in a distant band can pull a mark far out, and the centre too.", "Densities of states are of both spins, and are converged to about 5%, except beside narrow peaks and in dips. Those at the Fermi level are averaged over about 0.1 eV, so beside a steep edge they take in its tail.", "The rest of the states lies in shells that aren't named, such as most elements' outer s, or in no orbital, as between the atoms. Most metals' empty p shells aren't projected on, so their neighbours' counts and shares take in part of that weight."], "caution": "The crystal's structure or ground state is in some doubt; see the notes after the results.", "structure": {"cell": {"a": 3.303, "c": 10.188}, "sites": [["Zr", "1a", 0, 0, 0], ["Zr", "1a", 0, 0, 0.341], ["Zr", "1b", 0.5, 0.5, 0.5429], ["Pd", "1a", 0, 0, 0.7048], ["Pd", "1b", 0.5, 0.5, 0.1747], ["Zn", "1b", 0.5, 0.5, 0.8345]], "relaxed_in": "r²SCAN", "starting_structure": "a calculated one from the Open Quantum Materials Database"}, "values": {"filled_shells": {"Zr 4d": {"electrons_per_atom": 3.1, "centre_eV": -1.77, "lower_mark_eV": -4.3, "upper_mark_eV": -0.3}, "Pd 4d": {"electrons_per_atom": 9.3, "centre_eV": -3.59, "lower_mark_eV": -4.5, "upper_mark_eV": -2.1}, "Zn 3d": {"electrons_per_atom": 9.9, "centre_eV": -7.44, "lower_mark_eV": -7.6, "upper_mark_eV": -7.2}}, "states_at_the_fermi_level_per_eV_per_atom": 0.6, "mean_states_per_eV_per_atom_in_ranges_from_the_fermi_level": {"−1.5 to 0 eV": 0.89, "−0.3 to 0 eV": 0.72, "0 to 0.3 eV": 0.6, "0 to 1.5 eV": 0.68}, "shares_at_the_fermi_level_percent": {"Zr 4d": 66, "Pd 4d": 12, "the rest": 21}, "states_at_the_fermi_level_per_eV_per_atom_of_its_element": {"Zr 4d": 0.79, "Pd 4d": 0.21, "Zn 3d": 0.012}}, "ground_state": {"method": "r²SCAN", "program": "our DFT code", "energy_above_hull_meV_per_atom": 56, "magnetic_order": "ferromagnetic", "kind_of_order_is_decided_in_this_method": false}, "notes_on_the_results": {"notes": ["Within 1.5 eV of the Fermi level the density of states, per eV and atom and averaged over about 0.1 eV, is highest (1.30) at the upper end of that range. Within 1.5 eV of the Fermi level it is lowest (0.52) at the lower end of that range.", "The remaining notes are on the crystal's structure and ground state.", "The magnetic order is undecided, since the lowest states are too close to rank with confidence. DFT often gives a metal weak moments that the real one lacks, so this one's may not be real."]}, "run_times": {"this_property": ["Our DFT code, r²SCAN single point with density of states (6 atoms, 484 k-points, 2,800-point k-mesh for the density of states, spin-polarised): 59 s on 16 vCPUs (AMD EPYC)."]}}